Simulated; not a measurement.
{"formula": "KRuP", "space_group": "P4/nmm", "property": "optical response and colour of a metal", "method": {"name": "r²SCAN+rVV10", "program": "dft", "known_error": "In our tests on 21 metals, its reflectance near 633 nm missed the measured one by 4 percentage points in the median, but by 19 to 28 in copper, TiN and AuAl₂, and in an earlier test by 38 in VN."}, "notes": ["The spectrum is that of independent particles, without local fields or spin–orbit coupling. The free electrons' damping isn't calculated, but taken as 0.1 eV. The transitions between bands are smeared by 0.1 eV, and their lifetimes, which would smooth peaks and dips, are left out.", "A reflectance is a flat surface's at normal incidence, and the colour is that of its mirror reflection in daylight. They and ε are means over polarisations. The film is free-standing and has that mean ε, and the sunlight is AM1.5G. The sphere is far smaller than the wavelength, and a value for a range is a mean over photon energy. The dip is the lowest clear local minimum from 390 to 750 nm, and its place is only rough.", "Local fields would change ε most for light polarised perpendicular to its layers.", "The lowest plasmon is taken as the first energy at which ε₁ rises through zero with an ε₂ under 2, or under 5 if that zero is sharp. The strongest peak of energy loss can lie far higher."], "structure": {"origin_choice": 2, "cell": {"a": 4.017, "c": 10.07}, "sites": [["K", "2c", 0.25, 0.25, 0.2844], ["Ru", "2a", 0.75, 0.25, 0], ["P", "2c", 0.25, 0.25, 0.8865]], "relaxed_in": "r²SCAN+rVV10", "starting_structure": "a calculated one, made by putting other elements into a structure from the Materials Project or the Crystallography Open Database and relaxing it with the learned potential PET-OMat"}, "values": {"unscreened_plasma_energy_of_free_electrons_eV": 2.61, "least_unscreened_plasma_energy_over_polarisations_eV": 1.76, "polarisation_of_plasmon_and_onset": "across c", "lowest_plasmon_eV": 4.32, "interband_onset_eV": null, "width_of_clear_window_above_plasmon_eV": 0.0, "reflectance_percent": {"450 nm": 30, "550 nm": 36, "633 nm": 31, "650 nm": 30}, "permittivity_at_633_nm": {"ε1": 7.0, "ε2": 7.7}, "dip_in_reflectance": {"wavelength_nm": 720, "reflectance_percent": 25}, "interband_ε2": {"0.5 eV": 10, "0.75 eV": 15, "1 eV": 9.9, "1.25 eV": 5.8, "1.5 eV": 5.1, "2 eV": 8.1, "3 eV": 6.7, "5 eV": 3.5}, "colour_CIELAB": {"L*": 65, "a*": -6, "b*": 5, "C*": 8}, "sunlight_absorbed_by_an_opaque_piece_percent": 66, "daylight_through_a_10_nm_film_percent": 43, "width_of_hyperbolic_range_eV": 0.0, "absorption_of_a_small_sphere_in_water_um2_per_um3": {"400 to 700 nm": 19, "700 to 1350 nm": 11}, "mean_interband_ε2_from_800_to_2500_nm": 9.5}, "ground_state": {"method": "r²SCAN+rVV10", "program": "dft", "energy_above_hull_meV_per_atom": 0, "magnetic_order": "none"}, "notes_on_the_results": {"notes": ["The free electrons' plasma energy is 2.61 eV (2.9 across c and 1.8 along c). The plasmon is given for light polarised across c, where the crystal conducts best. That polarisation's ε₁ first rises through zero at 0.68 eV, but with an ε₂ of 19 that is too damped to count as a plasmon. The lowest zero that is sharp, or has little loss, is the plasmon at 4.32 eV. By axis, the lowest plasmons are: 4.32 eV (a zero at 0.68 eV is too damped) across c and none under 8 eV (a zero at 1.01 eV is too damped) along c.", "Up to 8 eV, the mean ε₂ of the transitions between bands has 6 peaks, of which the lowest in energy and the most prominent are 15 at 0.8 eV, 9.8 at 2.3 eV, 5.1 at 4.8 eV and 4.6 at 6.5 eV. For light polarised across c, the ε₂ of the transitions between bands is already over 1 at 0.3 eV, the lowest energy that is looked at, so no onset is given. It is over 1 at the plasmon, so no clear window, in which it would stay under 1, opens there.", "At 633 nm, depending on the polarisation, it reflects 34% across c and 26% along c, a contrast of 8 points.", "Between 0.5 and 5 eV, a small sphere of it in water absorbs with its most prominent peak at 4.16 eV, where its cross-section for each volume is 62 μm² per μm³ and ε is −1.3 + 4.3i for the polarisation that absorbs most. The sphere's plasmon needs ε₁ near −3.5 and a small ε₂.", "From 4.77 eV to 6.11 eV, ε₁ is negative for one polarisation and positive for another, and that is the widest of several such stretches. But to count as hyperbolic it has to be larger in size than ε₂ in both, and no such range is 0.05 eV wide. Within that stretch it comes nearest at 5.60 eV, where ε is −1.6 + 3.2i across c and 4.9 + 2.1i along c."]}, "run_times": {"this_property": ["r²SCAN+rVV10 single point with independent-particle optics (6 atoms, 384 k-points, 192-point k-mesh for the optics, 87 bands, k·p interpolation between the k-points): 43 s on 4 vCPUs (Intel Xeon)."]}}